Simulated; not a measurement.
{"formula": "TlCeCuSe3", "space_group": "Cmcm", "property": "spin–orbit splittings at the band edges", "method": {"name": "r²SCAN with spin–orbit coupling", "program": "dft", "known_error": "In our tests on 11 semiconductors with no atom heavier than tellurium, r²SCAN's split-off energies were typically 5% under the measured ones (in Carrier and Wei, arXiv:cond-mat/0403409), while its gaps are usually too narrow, and its spin splittings have had only one test against measurement (Sakano et al., arXiv:1205.3005)."}, "notes": ["The bands, and so the gap, were made self-consistent with spin–orbit coupling, with no atom moved.", "The crystal has an inversion, which with time reversal keeps every level twofold, so no band's spins are split.", "Coordinates of k are in the reciprocal axes of the conventional cell.", "The remaining notes are on the crystal's structure and ground state.", "r²SCAN leaves the 4f electron of trivalent Ce at the Fermi level, which can make an insulator a metal. A partly filled 4f shell has several states in r²SCAN, and a calculation can end in one that is up to 0.1 eV per atom above the lowest.", "r²SCAN+rVV10 puts Cu's and Ag's filled d levels too high, so such a compound's gap is typically 0.6 to 1.1 eV too narrow, and can close."], "caution": "Some of these results are doubtful; see the notes after them.", "structure": {"cell": {"a": 4.109, "b": 14.154, "c": 10.736}, "sites": [["Tl", "4c", 0, 0.2521, 0.25], ["Ce", "4a", 0, 0, 0], ["Cu", "4c", 0, 0.5349, 0.25], ["Se", "4c", 0, 0.9346, 0.25], ["Se", "8f", 0, 0.3686, 0.564]], "relaxed_in": "r²SCAN+rVV10", "starting_structure": "a calculated one from the Alexandria database"}, "values": {"r²SCAN_gap_without_the_coupling_eV": 0.64, "r²SCAN_gap_with_the_coupling_eV": 0.55, "valence_top_at": "Γ", "conduction_bottom_at": "zone-boundary point k = (0.5, 0.5, 0)", "valence_spin_splitting_meV": 0, "valence_spin_splitting_coefficient_α_eV_Å": 0, "conduction_spin_splitting_meV": 0, "conduction_spin_splitting_coefficient_α_eV_Å": 0}, "ground_state": {"method": "r²SCAN+rVV10", "program": "dft", "energy_above_hull_meV_per_atom": 0, "magnetic_order": "none"}, "notes_on_the_results": {"notes": ["In so narrow a gap the coupling may have inverted the bands, which this calculation doesn't check.", "Without the coupling, neither edge is a threefold level that lies clear of the other bands, so no split-off energy is given.", "The remaining notes are on the crystal's structure and ground state.", "Its Ce comes out tetravalent, with no moment, which is doubtful in a compound without N, O, F or Cl: in our tests Ce was trivalent in all 30 such compounds that had a gap and a measured structure, though most of their formulas ask for that. So the real crystal, if it exists, may have moments on Ce, and then a narrower gap or none, whatever the method's usual error."]}, "run_times": {"this_property": ["r²SCAN single point, 2 runs (12 atoms): 17 s (48 k-points) and 18 s (144 k-points) on 4 vCPUs.", "r²SCAN single point with band energies (12 atoms, 96 k-points, bands at 99 k-points): 13 s on 16 vCPUs (AMD EPYC).", "r²SCAN single point with band energies (12 atoms, 96 k-points, bands at 11 k-points): 15 s on 4 vCPUs (AMD EPYC).", "r²SCAN+SOC single point with band energies (12 atoms, 81 k-points, with a search for the band edges over many further k-points): 16 s on 16 vCPUs (AMD EPYC).", "Together these used 11 vCPU-minutes."]}}